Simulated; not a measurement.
{"formula": "SrCaZr2O6", "space_group": "Cmmm", "property": "electric field gradients and quadrupole couplings", "method": {"name": "r²SCAN", "program": "dft", "known_error": "In our tests on 74 crystals, 83 quadrupole couplings of various elements lay typically 10% from the measured ones, and within 25% four times in five, though small ones can be far off."}, "notes": ["The gradients are for atoms at rest. Vzz is the tensor's principal value of largest size. A coupling is the size of eQVzz/h, for the isotope's tabulated quadrupole moment Q (Stone, IAEA, INDC(NDS)-0833, 2021). A site's number counts its element's sites in the structure's order.", "The remaining notes are on the crystal's structure and ground state.", "The gap in r²SCAN is typically 20 to 30% too narrow, by our tests."], "structure": {"cell": {"a": 8.048, "b": 8.118, "c": 4.16}, "sites": [["Sr", "2a", 0, 0, 0], ["Ca", "2b", 0.5, 0, 0], ["Zr", "4f", 0.25, 0.25, 0.5], ["O", "4e", 0.25, 0.25, 0], ["O", "4h", 0.3187, 0, 0.5], ["O", "4j", 0, 0.1853, 0.5]], "relaxed_in": "r²SCAN", "starting_structure": "a calculated one from the Alexandria database"}, "values": {"sites": {"Sr": {"Vzz_1e21_V_per_m2": 10.8, "asymmetry": 0.6, "isotope": "87Sr", "quadrupole_coupling_size_MHz": 80.0, "highest_NQR_line_MHz": 12.9}, "Ca": {"Vzz_1e21_V_per_m2": 4.21, "asymmetry": 0.79, "isotope": "43Ca", "quadrupole_coupling_size_MHz": 4.15, "highest_NQR_line_MHz": 0.831}, "Zr": {"Vzz_1e21_V_per_m2": 2.03, "asymmetry": 0.51, "isotope": "91Zr", "quadrupole_coupling_size_MHz": 8.65, "highest_NQR_line_MHz": 2.48}, "O1": {"Vzz_1e21_V_per_m2": -2.38, "asymmetry": 0.48, "Vzz_axis": "along c (towards a neighbouring Zr)", "isotope": "17O", "quadrupole_coupling_size_MHz": 1.48, "highest_NQR_line_MHz": 0.425}, "O2": {"Vzz_1e21_V_per_m2": 1.7, "asymmetry": 0.29, "Vzz_axis": "along c", "isotope": "17O", "quadrupole_coupling_size_MHz": 1.05, "highest_NQR_line_MHz": 0.311}, "O3": {"Vzz_1e21_V_per_m2": 1.0, "asymmetry": 0.56, "Vzz_axis": "along c", "isotope": "17O", "quadrupole_coupling_size_MHz": 0.616, "highest_NQR_line_MHz": 0.175}}}, "ground_state": {"method": "r²SCAN", "program": "dft", "energy_above_hull_meV_per_atom": 56, "magnetic_order": "none"}, "notes_on_the_results": {"notes": ["By Löwdin's projections, O1's p orbital along the axis of Vzz holds 1.67 electrons, and the two across it 1.68 each on average; O2's p orbital along the axis of Vzz holds 1.68 electrons, and the two across it 1.68 each on average; O3's p orbital along the axis of Vzz holds 1.67 electrons, and the two across it 1.67 each on average. These counts move charge from anions to cations, so they compare only between sites with like neighbours, and to about 0.03 electron. In our tests an imbalance of under 0.2 electron followed the gradient poorly."]}, "run_times": {"this_property": ["r²SCAN single point with electric field gradients (10 atoms, 300 k-points): 12 s on 4 vCPUs (AMD EPYC).", "r²SCAN single point (10 atoms, 300 k-points): 14 s on 4 vCPUs (AMD EPYC).", "Together these used 1.7 vCPU-minutes."]}}